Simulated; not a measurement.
{"formula": "SrPd3O4", "space_group": "Pm-3n", "property": "effective masses", "method": {"name": "HSE06 with spin–orbit coupling and without phonons, as the bare bands' conductivity masses, averaged over each edge's carriers at 300 K", "program": "dft"}, "caution": "Some of these results are doubtful; see the notes after them.", "structure": {"cell": {"a": 5.844}, "sites": [["Sr", "2a", 0, 0, 0], ["Pd", "6c", 0.25, 0, 0.5], ["O", "8e", 0.25, 0.25, 0.25]], "relaxed_in": "r²SCAN", "starting_structure": "a measured one from the Crystallography Open Database"}, "values": {"electron_mass_mₑ": 0.48, "electron_density_of_states_mass_mₑ": 0.47, "effective_density_of_conduction_states_at_300_K_per_cm3": 8.1e+18, "hole_mass_mₑ": 1.1, "hole_density_of_states_mass_mₑ": 0.93, "effective_density_of_valence_states_at_300_K_per_cm3": 2.2e+19}, "ground_state": {"method": "r²SCAN", "program": "dft", "energy_above_hull_meV_per_atom": 0, "magnetic_order": "none"}, "notes_on_the_results": {"notes": ["Electrons at 300 K, from the DFT code's levels in HSE06, with spin–orbit coupling. The sums are on a k-mesh of 8,000 points, which is filled where there are carriers. HSE06's levels were found at 27 distinct points, and give a gap of 0.23 eV. The electrons lie in one valley at Γ.", "Over all their valleys, the conductivity mass is 0.48 mₑ in all directions. The density-of-states mass is 0.47 mₑ, and so the complexity factor is 1.0, which is that mass over the conductivity mass's harmonic mean in all three directions, both unrounded, to the power 3/2. Among the calculated states within 0.1 eV of the edge, the next band lies at least 2.61 eV higher at the same wavevector.", "By our limits, HSE06 was made self-consistent on a thinned k-mesh here. In our tests such a mesh left light masses up to 7% off where the direct gap was under 0.8 eV.", "The least direct gap is only 0.23 eV. Light masses often go nearly as that gap, and then share HSE06's error in it. Their mean at 300 K can be well above the mass at the edge itself.", "Holes at 300 K, from the DFT code's levels in HSE06, with spin–orbit coupling. The sums are on a k-mesh of 13,824 points, which is filled where there are carriers. HSE06's levels were found at 100 distinct points, and give a gap of 0.23 eV. The holes lie in one valley at Γ.", "Over all their valleys, the conductivity mass is 1.11 mₑ in all directions. The density-of-states mass is 0.93 mₑ, and so the complexity factor is 0.8, which is that mass over the conductivity mass's harmonic mean in all three directions, both unrounded, to the power 3/2. Among the calculated states within 0.1 eV of the edge, the next band lies at least 0.09 eV lower at the same wavevector.", "The remaining notes are on the crystal's structure and ground state.", "The ground state's bands, in r²SCAN, touch or overlap only slightly, and that functional can close a real gap."], "on_the_method": {"known_error": "We have no test on so narrow a gap, and in our tests on 15 crystals without moments and with gaps over 1 eV, HSE06's electron masses were typically 10% from the measured ones, while holes' are less sure."}}, "run_times": {"this_property": ["HSE06 single point with band energies, 3 runs (16 atoms, 5×5×5 k-mesh): from 32 s (bands at 5 k-points) to 51 s (bands at 3 k-points) on 16 vCPUs (AMD EPYC), summing to 2.1 min.", "HSE06 single point (16 atoms, 5×5×5 k-mesh): 29 s on 16 vCPUs (AMD EPYC).", "r²SCAN single point with band energies, 2 runs (16 atoms, 32 k-points, bands at 26 k-points): 9 s each on 4 vCPUs (AMD EPYC).", "HSE06+SOC single point with band energies, 26 runs (16 atoms, 32 k-points): from 70 s (bands at 4 k-points) to 3.0 min (bands at 8 k-points) on 32 vCPUs, summing to 42 min.", "Together these used 23 vCPU-hours."]}}